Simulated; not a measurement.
{"formula": "NaH3Se2O6", "space_group": "P2_1/c", "property": "an insulator's quasiparticle gap, as photoemission measures it", "method": {"name": "G₀W₀, starting from the crystal as relaxed in r²SCAN", "program": "dft", "settings": {"start": "PBE"}, "as_run": ["G₀W₀ from PBE, by the DFT code, on the structure that r²SCAN relaxed in the DFT code, with the screening's full dependence on frequency and without spin–orbit coupling or phonons."], "by_quantity": ["band gap, least direct gap: G₀W₀ from PBE"], "in_general": "One step of many-body perturbation theory corrects a starting functional's band edges for screened exchange and correlation. Excitons, phonons and spin–orbit coupling, which usually lower absorption edges, are left out. Started from r²SCAN it averaged 0.1 eV above 24 simple solids' measured gaps, and started from HSE06 0.3, scattering by 0.2. From r²SCAN, shallow filled d levels left gaps too narrow, by 1.4 eV in CuCl and 0.5 in ZnO, probably partly because our basis is incomplete. The DFT code calculates the quasiparticle levels. Our own scripts extrapolate them in plane waves and k-points, interpolate the corrections onto the crystal's denser bands, and for heavy atoms may estimate spin–orbit coupling from its effect in r²SCAN.", "caveats": ["One step of GW depends on its start. From PBE it usually leaves gaps too narrow, most with shallow filled d levels, or where it more than doubles PBE's gap.", "In the real crystal, each H lies in one of two places at random. Here a third of them lie midway between those places, and the rest in one of them."]}, "notes": ["G₀W₀ from PBE, by the DFT code, on the structure that r²SCAN relaxed in the DFT code, with the screening's full dependence on frequency and without spin–orbit coupling or phonons."], "caution": "Some of these results are doubtful; see the notes after them.", "structure": {"cell": {"a": 5.804, "b": 4.853, "c": 11.564, "beta": 118.19}, "sites": [["Na", "2a", 0, 0, 0], ["H", "2b", 0.5, 0, 0], ["H", "4e", 0.2774, 0.0424, 0.6653], ["Se", "4e", 0.3274, 0.6195, 0.832], ["O", "4e", 0.1463, 0.7089, 0.1936], ["O", "4e", 0.332, 0.6741, 0.4531], ["O", "4e", 0.3519, 0.2099, 0.6415]], "relaxed_in": "r²SCAN", "starting_structure": "a calculated one from the Materials Cloud three-dimensional crystals database, as copied in the data set Massive Atomic Diversity"}, "values": {"band_gap_by_G₀W₀_from_PBE_in_eV": 7.05, "least_direct_gap_by_G₀W₀_from_PBE_in_eV": 7.2, "excess_of_the_least_direct_gap_over_the_band_gap_by_G₀W₀_from_PBE_in_eV": 0.15}, "notes_on_the_results": {"notes": ["Band gap by G₀W₀: 7.05 eV, indirect, from the zone-boundary point k = (0, 0.5, 0.5) to a point near k = (0.5, 0.2, 0). The least direct gap is 7.20 eV, at a point near k = (0.5, 0.24, 0). Here k is in the reciprocal axes of the conventional cell.", "In PBE, G₀W₀'s two edge states lie 4.36 eV apart. With bare exact exchange in place of PBE's exchange and correlation they would lie 13.5 eV apart, so screening takes back 6.4 eV. The quasiparticles' weights Z are 0.78 at the top and 0.82 at the bottom.", "Convergence: 18 k-points, with the screening and the empty bands cut off at 100 eV, give an unconverged 6.71 eV. Extrapolating the mesh, from 8 and 18 points, changes that by +0.01 eV. Extrapolating the basis, by runs with harder PAW files and cutoffs of up to 260 eV on a coarser mesh, and by a remainder that is fitted to higher cutoffs in small cells, changes it by +0.33 eV. An edge lies between the mesh's points, where the correction is interpolated. The numerical error is about ±0.08 eV, mostly from the basis.", "Spin–orbit coupling changes r²SCAN's gap by under 0.02 eV."], "on_the_method": {"caveats": ["An edge lies between the mesh's points, where the correction is interpolated. The numerical error is about ±0.08 eV, mostly from the basis."], "uncertainty_of_the_calculation": {"band gap": "0.08 eV"}}}, "run_times": {"this_calculation": ["G₀W₀@PBE quasiparticle energies with their ground state, 4 runs (24 atoms): from 44 s (2 k-points, 732 bands, 100 eV screening cutoff) to 3.8 min (2 k-points, 1,462 bands, 165 eV screening cutoff) on 4 vCPUs (AMD EPYC), summing to 9.2 min.", "G₀W₀@PBE quasiparticle energies with their ground state, 2 runs (24 atoms): 6.0 min (2 k-points, 2,813 bands, 260 eV screening cutoff) and 6.4 min (18 k-points, 732 bands, 100 eV screening cutoff) on 16 vCPUs (AMD EPYC).", "r²SCAN single point with band energies, 2 runs (24 atoms, 36 k-points): 9 s (bands at 1 k-point) and 10 s (bands at 7 k-points) on 4 vCPUs (AMD EPYC).", "r²SCAN+SOC single point with band energies (24 atoms, 36 k-points, with a search for the band edges over many further k-points): 29 s on 16 vCPUs (AMD EPYC).", "Together these used 4.1 vCPU-hours."]}}